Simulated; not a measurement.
{"formula": "AgMoO2(PO4)", "space_group": "P2_1/c", "property": "point defect", "of": {"defect": "Pm on Ag's site", "site": ["Ag", "4e", 0.0829, 0.213, 0.1255]}, "method": {"name": "r²SCAN supercell at one k-point, searched from several starting structures in PBEsol, corrected for its size, and set against HSE06's band edges, with the 4f electrons of Pm held in the core, as many as Pm³⁺ has", "program": "VASP 6.6.1, with our DFT code for the band edges and the permittivity, and pydefect 0.10.1 for the correction", "known_error": "This sort of defect wasn't checked systematically, but donors' levels deeper than 0.1 eV were 0.4 eV from measured ones on average, and anion vacancies' 0.6 eV; any level at which the 4f shell of Pm gains or loses an electron is missing, and so is any charge that needs one; formation energies were 0.5 eV off for Schottky and Frenkel pairs, nearly all in halides, and a like calculation of neutral oxygen vacancies was 0.8 eV off."}, "notes": ["Each charge's spin was chosen at a k-point that splits degenerate levels, and in PBEsol unless another came close there, so a higher one may be the true one. Only the nearest neighbours are listed, so longer bonds may be left out.", "The remaining notes are on the crystal's structure and ground state.", "r²SCAN puts Cu's and Ag's filled d levels too high, so such a compound's gap is typically 0.8 to 1.5 eV too narrow, and can close."], "caution": "Some of these results are doubtful; see the notes after them.", "structure": {"cell": {"a": 6.346, "b": 11.924, "c": 13.408, "beta": 115.66}, "sites": [["Ag", "4e", 0.0829, 0.213, 0.1255], ["Ag", "4e", 0.3725, 0.7019, 0.8587], ["Mo", "4e", 0.1438, 0.1014, 0.8851], ["Mo", "4e", 0.3759, 0.6019, 0.1311], ["P", "4e", 0.1897, 0.1129, 0.4356], ["P", "4e", 0.3663, 0.5414, 0.6233], ["O", "4e", 0.0373, 0.1644, 0.7556], ["O", "4e", 0.0626, 0.5683, 0.1208], ["O", "4e", 0.1072, 0.9613, 0.8581], ["O", "4e", 0.1492, 0.6164, 0.5959], ["O", "4e", 0.1957, 0.2374, 0.4656], ["O", "4e", 0.2741, 0.6752, 0.0078], ["O", "4e", 0.2918, 0.0704, 0.0624], ["O", "4e", 0.2955, 0.096, 0.3526], ["O", "4e", 0.3342, 0.0509, 0.5429], ["O", "4e", 0.444, 0.7037, 0.2316], ["O", "4e", 0.4765, 0.1083, 0.9174], ["O", "4e", 0.4961, 0.5248, 0.7476]], "relaxed_in": "r²SCAN", "starting_structure": "a calculated one from the Materials Project"}, "values": {"stable_charges": null, "transition_levels": null, "formation_energy_with_fermi_level_at_valence_band_top_eV": null, "formation_energy_with_fermi_level_in_mid_gap_eV": null}, "ground_state": {"method": "r²SCAN", "program": "our DFT code", "energy_above_hull_meV_per_atom": 0, "magnetic_order": "none"}, "notes_on_the_results": {"notes": ["Charges from +2 to −2 were calculated, in a supercell of 144 atoms whose images lie 12.7 Å apart. There, at one mean-value k-point, away from Γ, VASP relaxed 21 defect structures with PBEsol, and then, with r²SCAN, the best at each charge that the defect held. A relaxation stops, often at its first step in the second functional, once it is predicted to gain under 4 meV more in the first or 8 meV in the second, and that gain is counted. One that runs out of steps may have up to 50 meV left. The size correction (after Kumagai and Oba) uses a static permittivity of 12.9 to 18.3 by axis. Of two sites it is on the one that is lowest at a charge of +2, by 0.35 eV in PBEsol. Its other charges were started only there, and on another site its levels may differ.", "The band edges are HSE06's, by our DFT code, 3.4 eV apart. Aligned by the mean electrostatic potential, HSE06's valence-band top lies 0.84 eV below r²SCAN's, and its conduction-band bottom 0.37 eV above r²SCAN's, whose gap is 2.15 eV with the supercell's settings. Unless it is said below, a deep level stays put while those edges move, so its depth changes by that edge's shift.", "The defect's levels aren't settled, since at a charge of 0 a run didn't finish or didn't settle.", "The study goes on without counting those runs of the defect, so none of the numbers below is settled. As the Fermi level rises through the gap, the defect's charge goes from +2 to +1, then 0, then −1. (+2/+1) lies 2.43 eV above the valence-band top and 0.92 eV below the conduction-band bottom. (+1/0) lies 2.54 eV above the valence-band top and 0.82 eV below the conduction-band bottom. (0/−1) lies 2.87 eV above the valence-band top and 0.48 eV below the conduction-band bottom.", "At a charge of +2, it has 7 O at 2.33 to 2.69 Å, where Ag had 6 O at 2.39 to 2.78 Å. At a charge of +1, with one unpaired electron and 65% of the atoms' spin on two Mo, it has 7 O at 2.29 to 2.74 Å, where Ag had 7 O at 2.39 to 2.92 Å. At a charge of 0, with two unpaired electrons and 61% of the atoms' spin on two Mo, it has 7 O at 2.31 to 2.81 Å, where Ag had 7 O at 2.39 to 2.92 Å. At a charge of −1, with one unpaired electron and 77% of the atoms' spin on three Mo, it has 6 O at 2.26 to 2.53 Å, where Ag had 6 O at 2.39 to 2.78 Å.", "Formation energy, not settled: 0.52 eV with the Fermi level in mid-gap (−2.84 eV at the valence-band top and 1.65 eV at the conduction-band bottom), under the conditions of growth that favour the defect most, with chemical potentials, counted from the elements at 0 K, of −9.23 eV for Pm and 0.00 eV for Ag, in equilibrium with elemental Ag, solid Mo₉O₂₆ from the Materials Project, solid Mo₃O₆(P₂O₇) (structure by analogy) and solid PmPO₄ (structure by analogy). Where the energy is below zero, the defect would form until it had moved the Fermi level.", "At a charge of +1 the defect can capture a hole from the valence-band top, which frees 2.43 eV. Its luminescence isn't settled, since its levels aren't, so these numbers are only for information. The atoms then move, by 1.9 amu^½ Å in mass-weighted distance, and give 0.39 eV to phonons, so the emission peaks at 2.04 eV. Of that relaxation, 0.22 eV is the correction for the cell's size, mostly for the ions' polarisation beyond it. The motion and its forces are only those within the cell. By the forces that set off that motion, the phonons' mean energy is 88 meV, and so the Huang–Rhys factor is 4.5. That makes the band 0.44 eV wide at half its height in the cold, and 0.45 eV at 300 K. The two states' parabolas cross 2.6 eV up, which is the classical barrier to capture without light. Any error in HSE06's gap passes into these energies.", "At a charge of 0 at least one starting structure didn't settle, or rearranged the whole cell, and is left out. The 4f electrons of Pm are held in the core, so any band edge, level or trapping that they would bring is left out."]}, "run_times": {"this_property": ["Our DFT code, r²SCAN single point (72 atoms, 12 k-points): 20 s on 16 vCPUs (Intel Xeon).", "Our DFT code, HSE06 single point with band energies (72 atoms, 6 k-points, bands at 1 k-point): 4.4 min on 32 vCPUs (Intel Xeon).", "Our DFT code, r²SCAN single point with band energies (72 atoms, 24 k-points, bands at 4 k-points): 16 s on 16 vCPUs (AMD EPYC).", "Our DFT code, r²SCAN DFPT Γ-point phonons, permittivity and Born charges with their ground state (72 atoms, 20 k-points, further k-points of its own for the field's response): 19 min on 16 vCPUs (Intel Xeon).", "pydefect, finite-size charge corrections, 20 runs: 2 to 3 s each on 4 vCPUs, summing to 41 s.", "Its runs, timed or not, include those on the perfect crystal, and any on an element, but not those behind its hull of competing phases."]}}